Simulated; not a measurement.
{"formula": "BaLaZrN3", "space_group": "P2_1/m", "property": "phonon spectrum", "method": {"name": "harmonic phonons by finite displacements in r²SCAN", "program": "The DFT code for the forces and phonopy 4.13 for the interpolation, with our own scripts for the force constants and sums", "known_error": "In our tests of r²SCAN on insulators without moments, the highest optical frequency at Γ, without any longitudinal shift, was typically 1.3% from the measured one (91 crystals) and the entropy at 298 K 1.2% (62), with nine in ten within about 6 and 4%, but one soft polar mode was 30% too low."}, "notes": ["The force constants are from frozen waves at 8 distinct wavevectors, on a superlattice that is at least 7 Å across.", "The LO–TO splitting is from Born charges and ε∞ found by perturbation theory with r²SCAN.", "The optical frequencies at Γ are without the shift of the longitudinal modes.", "On a superlattice under 10 Å across the displacements may be off by 5% or more, since it has few of the long waves on which they rest.", "The sums over the modes are given whether or not the crystal survives to each temperature, and leave out anharmonicity and thermal expansion.", "An instability between the calculated wavevectors could be missed, as could a weak one to a uniform strain.", "The Debye temperature is that of a Debye spectrum with the same mean frequency, and can lie far from the usual one, which rests on the sound waves.", "The dispersion's lines are in the reciprocal axes of the conventional cell, and run from Γ up to the wave that doubles the primitive cell. A point with * is interpolated, which is least sure for the lowest branches, and can make a real mode imaginary. At ζ = 0 the longitudinal modes have their shift for that direction. On a superlattice under 10 Å across, a low mode with * can be off by half or more, as one was in our test of HfVGe.", "Wavevectors q are in the reciprocal axes of the conventional cell.", "The remaining notes are on the crystal's structure and ground state.", "The gap in r²SCAN is typically 20 to 30% too narrow, by our tests."], "values": {"has_imaginary_modes": false, "highest_frequency_cm-1": 684, "optical_frequencies_at_gamma_cm-1": [66, 68, 69, 85, 102, 106, 118, 120, 130, 132, 134, 156, 158, 179, 192, 193, 215, 220, 232, 242, 274, 277, 353, 377, 397, 400, 455, 467, 479, 501, 535, 616, 619], "highest_longitudinal_frequency_at_gamma_cm-1": 658, "frequencies_at_zone_boundary_cm-1": {"q = (0, 0, 1/2)": [41, 49, 49, 50, 78, 84, 90, 93, 96, 108, 121, 128, 132, 149, 157, 164, 185, 201, 210, 212, 224, 237, 268, 283, 330, 356, 386, 394, 458, 464, 467, 497, 528, 535, 611, 655], "q = (1/2, 0, 1/2)": [57, 61, 71, 77, 82, 94, 95, 102, 103, 129, 133, 134, 140, 143, 169, 170, 173, 188, 202, 216, 222, 261, 283, 310, 318, 370, 401, 409, 444, 454, 464, 500, 535, 557, 587, 629], "q = (1/2, 0, 0)": [61, 65, 66, 72, 82, 93, 96, 97, 108, 125, 132, 134, 136, 149, 160, 164, 177, 195, 216, 229, 271, 274, 274, 311, 336, 342, 382, 384, 453, 464, 468, 509, 535, 550, 604, 611], "q = (1/2, 1/2, 1/2)": [79, 79, 86, 86, 97, 97, 102, 102, 117, 117, 137, 137, 165, 165, 181, 181, 249, 249, 275, 275, 287, 287, 305, 305, 348, 348, 369, 369, 390, 390, 439, 439, 508, 508, 671, 671], "q = (0, 1/2, 1/2)": [84, 84, 91, 91, 94, 94, 109, 109, 131, 131, 134, 134, 149, 149, 195, 195, 219, 219, 263, 263, 269, 269, 303, 303, 335, 335, 373, 373, 379, 379, 424, 424, 514, 514, 673, 673], "q = (1/2, 1/2, 0)": [85, 85, 89, 89, 98, 98, 102, 102, 119, 119, 146, 146, 161, 161, 185, 185, 226, 226, 278, 278, 280, 280, 314, 314, 342, 342, 371, 371, 404, 404, 441, 441, 502, 502, 670, 670], "q = (0, 1/2, 0)": [86, 86, 91, 91, 107, 107, 109, 109, 133, 133, 137, 137, 148, 148, 185, 185, 232, 232, 254, 254, 280, 280, 289, 289, 338, 338, 363, 363, 382, 382, 430, 430, 515, 515, 672, 672]}, "dispersion_cm-1": {"(ζ, 0, 0)": {"ζ = 0": [0, 0, 0, 66, 69, 71, 85, 102, 109, 118, 120, 132, 134, 142, 156, 158, 186, 192, 209, 215, 232, 242, 274, 277, 334, 353, 384, 397, 455, 467, 479, 500, 535, 547, 619, 619], "ζ = 1/4*": [37, 39, 67, 77, 79, 84, 85, 88, 109, 112, 129, 134, 135, 149, 160, 174, 179, 191, 216, 231, 237, 270, 273, 275, 335, 351, 368, 408, 456, 466, 467, 506, 535, 550, 611, 616], "ζ = 1/2": [61, 65, 66, 72, 82, 93, 96, 97, 108, 125, 132, 134, 136, 149, 160, 164, 177, 195, 216, 229, 271, 274, 274, 311, 336, 342, 382, 384, 453, 464, 468, 509, 535, 550, 604, 611]}, "(0, ζ, 0)": {"ζ = 0": [0, 0, 0, 66, 68, 69, 88, 102, 106, 118, 120, 130, 134, 148, 156, 158, 179, 192, 193, 215, 220, 232, 242, 277, 340, 353, 377, 397, 400, 455, 479, 501, 535, 609, 616, 619], "ζ = 1/4*": [46, 67, 81, 82, 90, 90, 98, 108, 109, 118, 132, 132, 139, 166, 176, 187, 201, 224, 227, 238, 240, 250, 279, 317, 321, 339, 370, 380, 382, 430, 446, 448, 523, 547, 642, 668], "ζ = 1/2": [86, 86, 91, 91, 107, 107, 109, 109, 133, 133, 137, 137, 148, 148, 185, 185, 232, 232, 254, 254, 280, 280, 289, 289, 338, 338, 363, 363, 382, 382, 430, 430, 515, 515, 672, 672]}, "(0, 0, ζ)": {"ζ = 0": [0, 0, 0, 66, 69, 70, 85, 102, 106, 118, 120, 131, 132, 134, 156, 158, 184, 192, 215, 217, 232, 242, 274, 277, 328, 353, 383, 397, 455, 467, 479, 487, 528, 535, 619, 649], "ζ = 1/4*": [24, 27, 50, 61, 62, 76, 88, 93, 107, 111, 123, 131, 132, 137, 160, 172, 175, 191, 211, 223, 231, 234, 271, 280, 328, 355, 383, 396, 456, 467, 469, 493, 528, 535, 614, 652], "ζ = 1/2": [41, 49, 49, 50, 78, 84, 90, 93, 96, 108, 121, 128, 132, 149, 157, 164, 185, 201, 210, 212, 224, 237, 268, 283, 330, 356, 386, 394, 458, 464, 467, 497, 528, 535, 611, 655]}}, "density_of_states": {"bin_width_cm-1": 40, "percent_of_modes": [0, 7, 18, 12, 8, 7, 8, 6, 5, 7, 5, 4, 4, 3, 0, 2, 3, 0]}, "mean_frequency_cm-1": 261, "mean_frequency_by_element_cm-1": {"Ba": 99, "La": 128, "Zr": 214, "N": 374}, "debye_temperature_of_the_mean_frequency_K": 500, "widest_gap_cm-1": 0, "zero_point_energy_meV_per_atom": 48.5, "vibrational_free_energy_meV_per_atom": {"50 K": 48, "100 K": 45, "200 K": 31, "298 K": 8, "600 K": -103, "1000 K": -308}, "vibrational_entropy_J_per_K_mol_atoms": {"50 K": 2.6, "100 K": 8.3, "200 K": 18.8, "298 K": 26.7, "600 K": 42.6, "1000 K": 55.0}, "isochoric_heat_capacity_J_per_K_mol_atoms": {"50 K": 5.4, "100 K": 11.6, "200 K": 18.4, "298 K": 21.3, "600 K": 23.9, "1000 K": 24.5}, "isochoric_specific_heat_at_298_K_J_per_g_K": 0.312, "mean_on_site_force_constant_N_per_m": {"Ba": 91, "La": 159, "Zr": 313, "N": 133}, "rms_displacement_along_one_axis_at_298_K_Å": {"Ba": 0.086, "La": 0.074, "Zr": 0.067, "N": 0.093}, "rms_displacement_along_one_axis_at_0_K_Å": {"Ba": 0.037, "La": 0.033, "Zr": 0.034, "N": 0.063}, "rms_displacement_by_axis_at_298_K_Å": {"Ba": {"a": 0.084, "b": 0.09, "c": 0.086}, "La": {"a": 0.078, "b": 0.071, "c": 0.072}, "Zr": {"a": 0.073, "b": 0.063, "c": 0.064}, "N": {"a": 0.086, "b": 0.099, "c": 0.094}}}, "structure": {"cell": {"a": 6.348, "b": 3.802, "c": 9.007, "beta": 102.67}, "sites": [["Ba", "2e", 0.137, 0.25, 0.186], ["La", "2e", 0.7413, 0.25, 0.4581], ["Zr", "2e", 0.3802, 0.25, 0.8538], ["N", "2e", 0.0802, 0.25, 0.6659], ["N", "2e", 0.5469, 0.25, 0.6775], ["N", "2e", 0.6824, 0.25, 0.0534]], "relaxed_in": "r²SCAN", "starting_structure": "a calculated one from the Alexandria database"}, "ground_state": {"method": "r²SCAN", "program": "dft", "energy_above_hull_meV_per_atom": 54, "magnetic_order": "none"}, "notes_on_the_results": {"notes": ["The zone's boundary is listed only where a wave doubles the cell. The softest mode there has 66% of its kinetic energy on La and 24% on Ba, and moves the atoms mostly along a. La moves furthest.", "The spectrum has no gap wider than 6 cm⁻¹."]}, "run_times": {"this_property": ["r²SCAN single point (12 atoms, 128 k-points): 19 s on 4 vCPUs (AMD EPYC).", "r²SCAN single point, 96 runs: from 9 s (12 atoms, 128 k-points) to 30 s (24 atoms, 64 k-points) on 16 vCPUs (AMD EPYC), summing to 29 min.", "r²SCAN DFPT permittivity and Born charges with their ground state (12 atoms, 120 k-points, further k-points of its own for the field's response): 36 s on 16 vCPUs (AMD EPYC).", "phonopy, phonon spectrum and thermal properties from given force constants (12 atoms): 7 s on 4 vCPUs (Intel Xeon).", "phonopy, phonon density of states from given force constants (12 atoms): 3 s on 4 vCPUs (Intel Xeon).", "phonopy, phonon dispersion from given force constants (12 atoms): 1 s on 4 vCPUs (Intel Xeon).", "Together these used 7.9 vCPU-hours."]}}